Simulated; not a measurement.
{"formula": "ThPd", "space_group": "Pnma", "property": "plasma frequency and Fermi velocity", "method": {"name": "r²SCAN", "program": "The DFT code and BoltzTraP2 26.3.1", "known_error": "In our tests on 28 metals, its plasma frequencies missed the measured ones by 13% in the median and were mostly too high, most of all in the magnets Fe and FeSn, at 1.7 and 2.6 times the measured."}, "notes": ["BoltzTraP2 interpolated the bands from 1221 irreducible k-points. The sums over the Fermi surface are at 300 K, without spin–orbit coupling. The plasma frequency is Drude's, unscreened. All electrons are taken to have one mean free path λ, which isn't calculated. Correlations that make electrons heavier are left out."], "values": {"plasma_frequency_eV": 3.48, "rms_fermi_velocity_1e5_m_per_s": 3.67, "resistivity_times_mean_free_path_1e-16_ohm_m2": 16.2, "lowest_plasma_frequency_eV": 3.13, "highest_plasma_frequency_eV": 3.86, "resistivity_times_mean_free_path_along_best_axis_1e-16_ohm_m2": 13.4, "resistivity_times_mean_free_path_along_worst_axis_1e-16_ohm_m2": 18.4}, "structure": {"cell": {"a": 7.313, "b": 4.562, "c": 5.856}, "sites": [["Th", "4c", 0.1804, 0.25, 0.1396], ["Pd", "4c", 0.0477, 0.25, 0.6492]], "relaxed_in": "r²SCAN", "starting_structure": "a measured one from the Crystallography Open Database"}, "ground_state": {"method": "r²SCAN", "program": "dft", "energy_above_hull_meV_per_atom": 0, "magnetic_order": "none"}, "notes_on_the_results": {"notes": ["The plasma frequency is 3.86 eV along c, 3.42 along a and 3.13 along b, with a root mean square of 3.48. On their own k-mesh, these sums have 0.84 states per eV and atom at the Fermi level.", "The resistivity times λ is 13.4 × 10⁻¹⁶ Ω m² along c, 17.9 along b and 18.4 along a, with a harmonic mean of 16.2."]}, "run_times": {"this_property": ["r²SCAN single point with band energies (8 atoms, 240 k-points, bands at 81 k-points): 24 s on 4 vCPUs (AMD EPYC).", "r²SCAN single point with band energies, 6 runs (8 atoms, 240 k-points): from 12 s (bands at 320 k-points) to 37 s (bands at 1,221 k-points) on 16 vCPUs (AMD EPYC), summing to 1.8 min.", "BoltzTraP2, band interpolation and Boltzmann transport, 4 runs (8 atoms, 8 bands): from 3 s (81 irreducible k-points) to 10 s (1,221 irreducible k-points) on 4 vCPUs (AMD EPYC), summing to 21 s.", "Together these used 32 vCPU-minutes."]}}